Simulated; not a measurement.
{"formula": "CaMgGe", "space_group": "P-62m", "property": "Pockels effect", "method": {"name": "r²SCAN perturbation theory for χ⁽²⁾, the Raman tensors, the Born charges and the vibrations at Γ, in a clamped cell at 0 K and at low optical frequency", "program": "The DFT code, with our own scripts for combining those by Veithen, Gonze and Ghosez's formula", "known_error": "The error of these figures isn't known, since our tests against measurement counted no such run."}, "caution": "The crystal's structure or ground state is in some doubt; see the notes after the results.", "values": {"largest_r_pm_per_V": null, "largest_n3r_pm_per_V": null, "largest_n3r_over_the_permittivity_along_the_field_pm_per_V": null}, "structure": {"cell": {"a": 7.312, "c": 4.473}, "sites": [["Ca", "3f", 0.4225, 0, 0], ["Mg", "3g", 0.7481, 0, 0.5], ["Ge", "1a", 0, 0, 0], ["Ge", "2d", "1/3", "2/3", 0.5]], "relaxed_in": "r²SCAN", "starting_structure": "a calculated one from the Open Quantum Materials Database"}, "ground_state": {"method": "r²SCAN", "program": "dft", "energy_above_hull_meV_per_atom": 13, "magnetic_order": "none"}, "notes_on_the_results": {"notes": ["This run failed a check, so its figures are only in these notes, as calculated, and aren't given as values. In r²SCAN the gap is only 0.09 eV, under our limit of 0.3 eV, below which a response of third order may be far off. In r²SCAN the least direct gap is only 0.09 eV, under our limit of 0.7 eV, below which a response of third order depends strongly on the gap, and may not be converged. In r²SCAN the gap is only 0.09 eV, under our limit of 0.1 eV, below which the response to a field may not be converged.", "The electrons' response keeps r²SCAN's own gap, which is about 0.1 eV on its k-mesh, though a mesh can miss the band edges. The cell is clamped, as above its acoustic resonances, so the part that a piezoelectric strain adds is left out.", "r in pm/V, with its electrons' and its ions' parts in brackets, and x along a and z along c: r₁₁ = +5.35 (+4.29, +1.06), and symmetry gives the rest.", "The largest coefficient for any polarisation of the light and direction of the field is 5.35 pm/V, for light polarised along a and a field along a. The clamped permittivity along that field is 27.4.", "Of that coefficient, taken as positive, the electrons give +4.29 pm/V and the ions +1.06. The ions' largest parts come from the vibrations at 236 cm⁻¹ (+0.58 pm/V, with its kinetic energy 82% on Mg and 11% on Ge), 178 cm⁻¹ (+0.46 pm/V, with 61% on Ca, 27% on Ge and 12% on Mg) and 234 cm⁻¹ (+0.22 pm/V, with 71% on Mg and 20% on Ca).", "The electrons' refractive index n at low frequency is 4.374 for light polarised across c and 4.048 along it. A field E changes the refractive index n by −n³rE/2.", "The product n³r reaches 448 pm/V, for about the same light and field as r.", "The ratio of n³r to the clamped permittivity along the field reaches 16.3 pm/V, for about the same light and field as r.", "The remaining notes are on the crystal's structure and ground state.", "The crystal lies 13 meV per atom above another structure of this formula, one from the Materials Project in space group Pnma.", "In r²SCAN, a gap as narrow as this crystal's is often half the real one, or less."]}, "run_times": {"this_property": ["r²SCAN DFPT Raman tensors and χ⁽²⁾ with their ground state (9 atoms, 80 k-points, 1,728-point k-mesh for the density and further k-points of its own for the field's response): 14 min on 16 vCPUs (AMD EPYC).", "r²SCAN DFPT Γ-point phonons, permittivity and Born charges with their ground state (9 atoms, 225 k-points, 324-point k-mesh for the density and further k-points of its own for the field's response): 76 s on 16 vCPUs (AMD EPYC).", "Together these used 4.2 vCPU-hours."]}}